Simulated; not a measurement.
{"formula": "YRh", "space_group": "Pm-3m", "property": "plasma frequency and Fermi velocity", "method": {"name": "r²SCAN", "program": "The DFT code and BoltzTraP2 26.3.1", "known_error": "In our tests on 28 metals, its plasma frequencies missed the measured ones by 13% in the median and were mostly too high, most of all in the magnets Fe and FeSn, at 1.7 and 2.6 times the measured."}, "notes": ["BoltzTraP2 interpolated the bands from 1120 irreducible k-points. The sums over the Fermi surface are at 300 K, without spin–orbit coupling. The plasma frequency is Drude's, unscreened. All electrons are taken to have one mean free path λ, which isn't calculated. Correlations that make electrons heavier are left out."], "structure": {"cell": {"a": 3.416}, "sites": [["Y", "1a", 0, 0, 0], ["Rh", "1b", 0.5, 0.5, 0.5]], "relaxed_in": "r²SCAN", "starting_structure": "a measured one from the Crystallography Open Database"}, "values": {"plasma_frequency_eV": 4.51, "rms_fermi_velocity_1e5_m_per_s": 5.83, "resistivity_times_mean_free_path_1e-16_ohm_m2": 15.1}, "ground_state": {"method": "r²SCAN", "program": "dft", "energy_above_hull_meV_per_atom": 0, "magnetic_order": "none"}, "run_times": {"this_property": ["r²SCAN single point with band energies, 7 runs (2 atoms, 1,024 k-points): from 1 s (bands at 85 k-points) to 13 s (bands at 1,120 k-points) on 4 vCPUs, summing to 37 s.", "BoltzTraP2, band interpolation and Boltzmann transport, 4 runs (2 atoms, 3 bands): from 7 s (85 irreducible k-points) to 19 s (1,120 irreducible k-points) on 4 vCPUs (Intel Xeon), summing to 41 s.", "Together these used 5.2 vCPU-minutes."]}}